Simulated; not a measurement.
{"step": "CH3C(C)NC* → CH3CC* + CN*", "face": "CoAl(110)", "about": "Part of a network of reactions for the thermal atomic layer deposition of CoAl on itself. The slab was cut from the crystal at rev-vdW-DF2's lattice (a = 2.839 Å), and is 6.2 Å thick, with its lowest 50% of atoms held and Al and Co outermost. It's the face that NiAl and RhAl have lowest in rev-vdW-DF2, and its surface energy is 5% above that of CoAl's own lowest, (210), at the middle of the film's range of chemical potentials. In rev-vdW-DF2's tests of this slab with Cl, CO and an adatom, a finer k-mesh than the energies' moved an energy of adsorption by up to 0.02 eV (0.8%), a wider cell (where the site was the same) by 0.006 eV (0.3%), and more held layers by 0.04 eV (1.9%), where the percentages are of those energies' mean size. The clean slab has no moment in rev-vdW-DF2, but r²SCAN+rVV10 has a magnetic state that is 41 meV an atom lower, which isn't used.", "method": "Plane-wave PAW DFT in our DFT code. rev-vdW-DF2 made the structures and vibrations, from starts that learned potentials proposed, and r²SCAN+rVV10, optB88-vdW and RPBE are single points on those structures. optB88-vdW is close kin to rev-vdW-DF2, so their agreement shows little, and RPBE has no dispersion, so it binds large fragments too weakly. A star marks what is adsorbed. Each fragment is alone in its cell on a clean face, where a film that grows is crowded and rough. Energies are electronic, with no zero-point energy unless they say so. The slab is Al32Co32, with its lowest 32 atoms held, in a cell of 0.91 nm² by 22.5 Å, with a dipole correction. Its k-mesh is 2×2 shifted for structures and 3×3 shifted for energies, which are extrapolated from a Gaussian smearing of 0.2 eV. Each energy had a search for lower electronic states. rev-vdW-DF2's also tested for a magnet, and the other methods have spin only where it found one. Wavenumbers are with the slab held still, so by the reduced mass the stretch of a bond to one of its atoms is too low, by up to about half where that atom is much the lighter. Reactants and products are each at their lowest found, and apart, from runs that aren't among those timed here. Atoms count as bonded within 1.22 times the sum of their covalent radii plus 0.1 Å, and hollows of different stacking aren't told apart.", "search": "The learned potential PET-MAD began 18 scans and 40 guesses with the bonds half made, and refined the lowest, which it also tried at 24 other places. Another learned potential climbed from 32 copies of the lowest tops. DFT tried 2 of the lowest paths, and a lower one may exist. Moves between sites and conformers are taken to be faster than the step. One calculator jumped between all these structures, which is the likely cause of any warning on its trajectory's energy.", "known_errors": ["Against 15 barriers of small molecules on Ru, Rh, Ir and NiAl, derived from measurements (three are those of functionals that match molecular beams, one of them RPBE), the mean absolute error was 0.41 eV (46% of the mean size) in rev-vdW-DF2, 0.50 (55%) in r²SCAN+rVV10, 0.35 (39%) in optB88-vdW and 0.16 (18%) in RPBE. On average rev-vdW-DF2 put the 7 from the gas 0.56 eV (77%) too low, the 5 splittings on the surface 0.29 eV (31%) too low and the 3 recombinations 0.28 eV (22%) too high. In rev-vdW-DF2, 29 differences between them of over 0.2 eV (0.87 on average) were 58% off, and 86% had the right sign. So rev-vdW-DF2 missed our pass mark (0.2 eV and 25%, with differences under 50% off and 85% right in sign). RPBE met it. Trends between faces are barely tested. No measured case had a halogen, a precursor or a large ligand, or was on Mo or a silicide.", "A random 162 steps were searched again on PET-MAD alone, about three times as hard and from another seed. In rev-vdW-DF2 its top was over 0.1 eV lower (about 14% of a typical barrier) in 24, and that much higher in 11. Only 10 of the lower ones were converged saddles that lead to the products, and those were at most 0.5 eV lower.", "As a test of the program alone, VASP made r²SCAN+rVV10 single points on the same structures for 1099 steps of smaller fragments without spin. Its barriers differed from our DFT code's by a mean 0.004 eV (0.6% of their mean size), and by at most 0.03."], "outcome": "The top is a saddle that was converged on DFT's forces, with a negative curvature along its mode. DFT relaxations from its two sides gave the structures before and after it. Those could stop at 0.05 eV/Å, so either may be a shelf and no true minimum.", "top_above_the_reactants_eV": {"rev-vdW-DF2": 0.79, "r²SCAN+rVV10": 0.59, "optB88-vdW": 0.75, "RPBE": 0.92, "range": "0.33 eV, 43% of their mean size (0.20 eV without RPBE)"}, "reaction_energy_eV": {"rev-vdW-DF2": -0.17, "r²SCAN+rVV10": -0.48, "optB88-vdW": -0.21, "RPBE": -0.03, "range": "0.45 eV, 202% of their mean size (0.31 eV without RPBE)", "signs": "too near zero to tell"}, "rates": {"about": "By transition-state theory, at kT/h over the highest in free energy of the top and the two sides, with no tunnelling, diffusion or count of equivalent paths. Where two fragments meet, a constant is per site, and is to be multiplied by both coverages. The adsorbate's atoms vibrate harmonically on a rigid slab, with imaginary modes and those under 50 cm⁻¹ raised to that, which understates the entropy of what is loosely bound.", "°C": [200, 300, 400], "forward": {"rev-vdW-DF2_zero_point_change_to_the_top_eV": -0.04, "rev-vdW-DF2_prefactor_over_the_top_at_300_°C_per_s": "3.3e+12", "log10_rate_constant_per_s": {"rev-vdW-DF2": [4.5, 5.9, 7.0], "r²SCAN+rVV10": [6.5, 7.6, 8.4], "optB88-vdW": [4.9, 6.3, 7.2], "RPBE": [3.1, 4.8, 6.0], "range": [3.4, 2.8, 2.4], "range_without_RPBE": [2.0, 1.7, 1.4]}}, "backward": {"rev-vdW-DF2_zero_point_change_to_the_top_eV": 0.01, "rev-vdW-DF2_prefactor_over_the_top_at_300_°C_per_s": "1.4e+12", "log10_rate_constant_per_s": {"rev-vdW-DF2": [1.9, 3.7, 4.9], "r²SCAN+rVV10": [0.6, 2.6, 4.0], "optB88-vdW": [1.8, 3.6, 4.9], "RPBE": [1.9, 3.7, 4.9], "range": [1.3, 1.1, 0.9], "range_without_RPBE": [1.3, 1.1, 0.9]}}}, "in_rev-vdW-DF2": {"apart": {"CH3C(C)NC*": "C to 2 Al and 2 Co (×2)", "CH3CC*": "C to 1 Al and 2 Co; C to 1 Al and 1 Co", "CN*": "C to 1 Al and 2 Co; N to 1 Al and 1 Co"}, "along_the_path": {"before": {"eV_against_the_top_on_the_structures_mesh": -0.36, "parting_N2–C3_Å": 1.43, "bonded": "C to 2 Al and 1 Co; C to 1 Co; C to 1 Al and 2 Co"}, "top": {"eV_against_the_top_on_the_structures_mesh": 0.0, "parting_N2–C3_Å": 1.89, "bonded": "C to 2 Al and 1 Co; C to 1 Co; C to 2 Al and 2 Co"}, "after": {"eV_against_the_top_on_the_structures_mesh": -0.92, "parting_N2–C3_Å": 3.38, "bonded": "C to 1 Al and 2 Co (×2); N to 1 Al and 1 Co; C to 1 Co"}}, "at_the_top": {"bonds_to_the_slab_Å": {"C1–Co(s)": [1.79], "C1–Al(s)": [2.27, 2.54], "C3–Co(s)": [2.04], "C4–Co(s)": [1.8, 1.94], "C4–Al(s)": [2.35, 2.42]}, "own_bonds_Å": {"C1–N2": 1.22, "C3–C4": 1.36, "C3–C5": 1.49, "C5–H6": 1.1, "C5–H7": 1.1, "C5–H8": 1.1}, "bader_charge_e": -1.63, "bader_charges_e": {"C1": 0.27, "N2": -1.16, "C3": -0.08, "C4": -0.82, "C5": 0.08, "H6": 0.03, "H7": 0.04, "H8": 0.02}, "work_function_eV": {"clean": 5.0, "with_it": 4.84}, "d_band_centre_of_the_bonded_atoms_when_clean_eV": -0.72, "largest_move_of_a_slab_atom_Å": 0.15, "wavenumbers_cm-1": "403i 89 130 159 219 249 316 361 390 403 476 492 560 926 983 1025 1347 1405 1423 1451 1761 2935 3002 3024", "structure_Å": "C1 0.00 0.00 1.45; N2 -0.56 0.67 2.29; C3 -2.11 1.67 1.86; C4 -1.75 2.77 1.15; C5 -2.94 1.42 3.07; H6 -3.21 0.36 3.15; H7 -2.39 1.72 3.97; H8 -3.86 2.01 2.99; Al(s) -0.11 1.65 -0.11; Al(s) -1.88 -0.74 -0.09; Co(s) 0.61 -0.68 -0.09; Co(s) -2.66 1.60 -0.10; Al(s) -3.53 3.95 0.02; Co(s) -1.06 3.87 -0.11"}}, "doubts": ["Some of these results are doubtful; see the notes after them."], "notes_on_the_results": {"doubts": ["CH3C(C)NC* has a moment, but r²SCAN+rVV10 would make the whole slab a magnet. So that method ran without spin, and its energy includes rev-vdW-DF2's change with spin, of -0.01 eV.", "CH3C(C)NC* had the program's warning on its electronic state: unconfirmed state."]}, "run_times": ["a search for a fragment's poses with the learned potential PET-MAD (72 atoms): 450 s on 16 vCPUs (AMD EPYC).", "a search for a step's saddles with the learned potential PET-MAD (72 atoms): 924 s on 16 vCPUs (Intel Xeon).", "rev-vdW-DF2 search for a saddle and its ends in our DFT code, with the learned potential PET-MAD choosing the steps (72 atoms): 501 s on 16 vCPUs (Intel Xeon).", "rev-vdW-DF2 relaxation of a slab in our DFT code (64 atoms): 17 s on 16 vCPUs (AMD EPYC).", "rev-vdW-DF2 single point on a slab in our DFT code, with a search for lower electronic states, 3 runs (64 to 72 atoms): 11 to 413 s each on 16 vCPUs (AMD EPYC).", "r²SCAN+rVV10 single point on a slab in our DFT code, with a search for lower electronic states, 2 runs (64 to 72 atoms): 62 to 89 s each on 16 vCPUs (AMD EPYC).", "optB88-vdW single point on a slab in our DFT code, with a search for lower electronic states, 2 runs (64 to 72 atoms): 23 to 26 s each on 16 vCPUs (AMD EPYC).", "RPBE single point on a slab in our DFT code, with a search for lower electronic states, 2 runs (64 to 72 atoms): 15 to 24 s each on 16 vCPUs (AMD EPYC).", "searches for saddles and their ends with a learned potential, and not DFT (72 atoms): 19 s on one shared H100.", "rev-vdW-DF2 force constants of an adsorbate by finite differences in our DFT code, 2 runs (72 atoms): 581 to 1,578 s each on 16 vCPUs (Intel Xeon)."]}